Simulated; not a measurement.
{"formula": "Ni2RhPt9", "space_group": "P4/mmm", "property": "Bader charges", "method": {"name": "r²SCAN, with Bader's analysis of the density", "program": "our DFT code", "known_error": "In our tests on over 100 crystals, our DFT code's and VASP's mean charges of an element differed by 0.01 e in the median, and by about 0.3 e at most, in perchlorates, where our DFT code's match a calculation with all the electrons."}, "notes": ["Sites are numbered by element in the order of the structure's list, and are given only where an element's atoms differ by 0.05 e or more.", "A Bader charge is not an oxidation state: in a salt it's usually smaller, and in an alloy it also counts how the atoms share the space.", "Our own script averages the atoms' charges, and gives any maximum of the density on a bond between two like atoms of a non-metal or metalloid to those atoms.", "Electrons between the atoms, as in an electride, count as an atom's unless the density has a maximum there.", "The values leave out spin–orbit coupling.", "The remaining notes are on the crystal's structure and ground state.", "The magnetic orders were compared without spin–orbit coupling, which is strong on Rh, and can change which is lowest.", "r²SCAN can give a metal moments that are too large, or that the real one lacks, and can choose the wrong order."], "values": {"mean_charges_e": {"Ni": 0.55, "Rh": 0.3, "Pt": -0.16}, "charges_of_unlike_sites_e": {"Pt1": -0.12, "Pt2": -0.18, "Pt3": -0.18, "Pt4": -0.14}, "mean_basin_volumes_Å3": {"Ni": 9.9, "Rh": 13.3, "Pt": 15.7}}, "structure": {"cell": {"a": 3.874, "c": 11.618}, "sites": [["Ni", "2g", 0, 0, 0.335], ["Rh", "1a", 0, 0, 0], ["Pt", "1c", 0.5, 0.5, 0], ["Pt", "2e", 0, 0.5, 0.5], ["Pt", "2h", 0.5, 0.5, 0.3357], ["Pt", "4i", 0, 0.5, 0.1708]], "relaxed_in": "r²SCAN", "starting_structure": "a calculated one from the Alexandria database"}, "ground_state": {"method": "r²SCAN", "program": "our DFT code", "energy_above_hull_meV_per_atom": 11, "magnetic_order": "ferromagnetic"}, "run_times": {"this_property": ["Our DFT code, r²SCAN single point with Bader charges (12 atoms, 648 k-points, spin-polarised): 63 s on 16 vCPUs (Intel Xeon)."]}}